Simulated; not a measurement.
{"formula": "MgZrAl", "space_group": "P-62m", "property": "optical response and colour of a metal", "method": {"name": "r²SCAN", "program": "dft", "known_error": "In our tests on 21 metals, its reflectance near 633 nm missed the measured one by 4 percentage points in the median, but by 19 to 28 in copper, TiN and AuAl₂, and in an earlier test by 38 in VN."}, "notes": ["The spectrum is that of independent particles, without local fields or spin–orbit coupling. The free electrons' damping isn't calculated, but taken as 0.1 eV. The transitions between bands are smeared by 0.1 eV, and their lifetimes, which would smooth peaks and dips, are left out.", "A reflectance is a flat surface's at normal incidence, and the colour is that of its mirror reflection in daylight. They and ε are means over polarisations. The film is free-standing and has that mean ε, and the sunlight is AM1.5G. The sphere is far smaller than the wavelength, and a value for a range is a mean over photon energy. The dip is the lowest clear local minimum from 390 to 750 nm, and its place is only rough.", "The lowest plasmon is taken as the first energy at which ε₁ rises through zero with an ε₂ under 2, or under 5 if that zero is sharp. The strongest peak of energy loss can lie far higher. Over 8 eV ε₁ often grazes zero, so the plasmon can be many eV wide, and another zero could have counted. Its energy hasn't been tested against measurement."], "values": {"unscreened_plasma_energy_of_free_electrons_eV": 2.55, "least_unscreened_plasma_energy_over_polarisations_eV": 1.28, "polarisation_of_plasmon_and_onset": "along c", "lowest_plasmon_eV": 15.04, "interband_onset_eV": null, "reflectance_percent": {"450 nm": 50, "550 nm": 57, "633 nm": 55, "650 nm": 55}, "permittivity_at_633_nm": {"ε1": 3.1, "ε2": 23}, "dip_in_reflectance": {"wavelength_nm": 690, "reflectance_percent": 54}, "interband_ε2": {"0.5 eV": 52, "0.75 eV": 46, "1 eV": 40, "1.25 eV": 28, "1.5 eV": 22, "2 eV": 22, "3 eV": 13, "5 eV": 8.6}, "colour_CIELAB": {"L*": 80, "a*": -5, "b*": 6, "C*": 7}, "sunlight_absorbed_by_an_opaque_piece_percent": 43, "daylight_through_a_10_nm_film_percent": 20, "width_of_hyperbolic_range_eV": 0.0, "absorption_of_a_small_sphere_in_water_um2_per_um3": {"400 to 700 nm": 16, "700 to 1350 nm": 4.6}, "mean_interband_ε2_from_800_to_2500_nm": 36}, "structure": {"cell": {"a": 7.896, "c": 3.313}, "sites": [["Mg", "3f", 0.286, 0, 0], ["Zr", "3g", 0.6196, 0, 0.5], ["Al", "1b", 0, 0, 0.5], ["Al", "2c", "1/3", "2/3", 0]], "relaxed_in": "r²SCAN", "starting_structure": "a calculated one from the Alexandria database"}, "ground_state": {"method": "r²SCAN", "program": "dft", "energy_above_hull_meV_per_atom": 113, "magnetic_order": "none"}, "notes_on_the_results": {"notes": ["The free electrons' plasma energy is 2.55 eV (1.3 across c and 4.0 along c). The plasmon is given for light polarised along c, where the crystal conducts best. That polarisation's ε₁ first rises through zero at 3.65 eV, but with an ε₂ of 6.9 that is too damped to count as a plasmon. The lowest zero that is sharp, or has little loss, is the plasmon at 15.04 eV.", "For light polarised along c, the ε₂ of the transitions between bands is already over 1 at 0.3 eV, the lowest energy that is looked at, so no onset is given. A clear window, in which it stays under 1 just above the plasmon, is looked for only where the plasmon lies under 5 eV.", "At 633 nm, by axis, ε is 7.6 + 25i across c and −5.9 + 18i along c. Depending on the polarisation, it reflects 53% across c and 59% along c, a contrast of 6 points.", "The absorption of a small sphere of it in water has no strong, clear peak between 0.5 and 5 eV, but rises to 56 μm² per μm³ by 5 eV. The sphere's plasmon needs ε₁ near −3.5 and a small ε₂.", "From 0.3 eV, the lowest energy that is looked at, to 2.28 eV, ε₁ is negative for one polarisation and positive for another, and that is the widest of several such stretches. But to count as hyperbolic it has to be larger in size than ε₂ in both, and no such range is 0.05 eV wide. Within that stretch it comes nearest at 1.52 eV, where ε is 11 + 22i across c and −12 + 23i along c."]}, "run_times": {"this_property": ["r²SCAN single point with independent-particle optics (9 atoms, 468 k-points, 107 bands, k·p interpolation between the k-points): 43 s on 4 vCPUs (AMD EPYC)."]}}